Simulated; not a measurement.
{"formula": "CeRhSi3", "space_group": "I4mm", "property": "magnetic ordering temperature, exchange couplings and magnons", "method": {"name": "r²SCAN linear response, with a classical Monte Carlo", "program": "The DFT code and UppASD 6.0.2"}, "notes": ["The spins are turned slightly, with all the electrons free to relax, and the energy is mapped on E = −Σ J e·e over pairs of unit vectors, so a positive J favours parallel spins.", "The response is on a k-mesh of 540 points, with 112 empty bands and a smearing of 0.1 eV.", "The Curie–Weiss temperature is much rougher than an ordering temperature, and can have the wrong sign where couplings compete.", "The remaining notes are on the crystal's structure and ground state.", "r²SCAN leaves the 4f electron of trivalent Ce at the Fermi level, which can make an insulator a metal. A partly filled 4f shell has several states in r²SCAN, and a calculation can end in one that is up to 0.1 eV per atom above the lowest.", "r²SCAN can give a metal moments that are too large, or that the real one lacks, and can choose the wrong order."], "caution": "Some of these results are doubtful; see the notes after them.", "structure": {"cell": {"a": 4.223, "c": 9.807}, "sites": [["Ce", "2a", 0, 0, 0], ["Rh", "2a", 0, 0, 0.3429], ["Si", "2a", 0, 0, 0.5841], ["Si", "4b", 0, 0.5, 0.2346]], "relaxed_in": "r²SCAN", "starting_structure": "a calculated one from the Materials Project"}, "values": {"neel_temperature_K": null}, "measured": ["The measured magnetic order of its Ce atoms is antiferromagnetic, a spin-density wave with k = (0.215, 0, 1/2), by neutron diffraction, at low temperature (quoted by Smidman et al., arXiv:1309.7840, 2013).", "The measured Néel temperature of its Ce atoms is 1.6 K, from the heat capacity, on a single crystal (Staško et al., arXiv:2007.15315, 2020).", "The measured Weiss temperature is −128 K (quoted by Kimura and Bonalde, arXiv:1201.1648, 2012).", "The measured Weiss temperature is −112 K, along a, from the magnetic susceptibility, on a single crystal (quoted by Kawai, thesis, 2008).", "The measured Weiss temperature is −160 K, along c, from the magnetic susceptibility, on a single crystal (quoted by Kawai, thesis, 2008).", "A real order can be non-collinear, or repeat over a longer distance than any of the few arrangements that are calculated.", "A measured Weiss temperature is the intercept of a fit, and depends on the range that is fitted and on the crystal field as well as on the exchange."], "ground_state": {"method": "r²SCAN", "program": "dft", "energy_above_hull_meV_per_atom": 0, "magnetic_order": "antiferromagnetic"}, "notes_on_the_results": {"notes": ["Because of the f moments of Ce, none of the figures below is given as a value.", "In this calculation it is a metal. Its spins are Ce 0.86 μB, with what they induce around them. Spin–orbit coupling is left out, and the functional describes the f moments of Ce badly, so what follows may be far from the truth.", "The chief couplings in meV, each with the first atom's number of such neighbours and how their spins lie: Ce–Ce +0.34 (4 at 4.22 Å, half opposed), +0.41 (8 at 5.74 Å, half opposed), −1.82 (4 at 5.97 Å, opposed), −0.36 (4 at 8.45 Å, parallel), −0.88 (2 at 9.81 Å, opposed), +0.29 (8 at 10.21 Å, half opposed).", "All of one atom's couplings add up to: Ce +7.42 meV. In such a sum each counts as positive where it favours this order. The model fades them out between 7 and 14 Å, and each sum is of the faded ones, though the chief couplings are given whole. Pairs that the crystal's symmetry relates have different couplings in this order, which no Heisenberg model on a rigid lattice would give. The couplings are therefore averaged for all but the magnons, and then add up to: Ce +7.19 meV. In the model, parallel spins lie 5.3 meV per spin above this order, with the structure held.", "This order isn't quite stable in the model, but cooling it in UppASD finds nothing that is lower by a thousandth of its energy.", "In a classical Monte Carlo (UppASD) it orders at 18 K, against 28 K in mean field. Moments this small change their size as they turn, which the model leaves out, so the temperatures may be wrong by a factor of two or more. Couplings that oppose this order cancel 42% of those that favour it. The Monte Carlo's figure is sensitive to errors in that share. The Curie–Weiss temperature is −13 K.", "Magnons, by UppASD's linear spin-wave theory without anisotropy: their band is 19 meV wide, and long waves travel at 9.0 km/s in the fastest direction and 7.4 in the slowest. The higher magnons would be broadened by the electrons' spin flips."]}, "run_times": {"this_property": ["r²SCAN single point (10 atoms, 100 k-points, spin-polarised, light settings): 48 s on 4 vCPUs (AMD EPYC).", "r²SCAN single point with exchange couplings (10 atoms, 540 k-points, spin-polarised): 18 min on 16 vCPUs (AMD EPYC).", "UppASD, classical Heisenberg Monte Carlo temperature scan with the model's ground state and spin waves (2 spins and 142 couplings per cell, supercells of some thousands of spins): 22 s on 16 vCPUs (AMD EPYC).", "Together these used 4.8 vCPU-hours."]}}